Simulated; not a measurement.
{"material": "amorphous Hf₈₁Mg₁₉ oxynitride with 39% N", "family": "amorphous high-κ oxides", "design": {"base": "Hf", "second": "Mg", "second_percent": 19, "third": null, "third_percent": 0, "fourth": null, "fourth_percent": 0, "nitrogen": 39}, "nominal_atomic_percent": {"Hf": 32.21, "Mg": 7.56, "N": 23.49, "O": 36.74}, "method": "One cell of this glass, which learned potentials quenched from the melt and DFT then relaxed. One cell's values scatter about the glass's. Springs kept the hot anions from pairing. So fast a quench leaves more disorder than a real glass has, and the composition may really crystallise or unmix. VASP then calculated the cells in r²SCAN+rVV10 at one k-point, without spin. A cell counts as relaxed if no force is over 0.15 eV/Å. A learned potential proposes how the ions follow a strain or a field, and directions in which it slides are pinned. That can leave one cell's modulus a fifth too high. The moduli are Voigt's averages, an upper bound. Neighbours are counted within 1.32 times the cation's usual distance to its three nearest anions, and their means are over the cations. The mean bond length averages each kind of bond's median. The formation energy is from the elements' crystals and molecules, whose runs had their own cutoff and k-meshes, with no correction. The electrons' responses are plain r²SCAN's. The spectrum is of independent electrons on a finer mesh, with the empty bands raised by HSE06's shift. Tauc's line is fitted where α is 30,000 to 200,000 per cm, and no gap is given where it ends well below the cells' lowest transitions. The index is at 633 nm, from ε∞ in a finite field, with that spectrum's dispersion.", "check_against_measurements": {"summary": "Against measurements on dense films and bulk glasses of oxides and oxynitrides, this method's mean error, and its root-mean-square error in a change, were: density 1% low and 5% (45 cases); Young's modulus 18% low and 21% (29 cases); index 1% high and 3% (34 cases); dielectric constant κ 3% low and 37% (76 cases); Tauc gap 13% low and 23% (31 cases, and 1 with no value). Over amorphous materials of all sorts, they were 1% high and 2% for 50 bond lengths, and 1% high and 13% for 53 coordination numbers. No formation energy or thermal conductivity was compared.", "properties": {"density": {"bar": "met", "least_change_taken_as_resolved": "12%"}, "Young's modulus": {"bar": "missed, with an error in a change of 21% (23% among films), against a bar of 11% and 64% for predicting no change", "least_change_taken_as_resolved": "26%"}, "refractive index": {"bar": "missed, with an error in a change of 4.1% among films, against a bar of 3.5% and 19% for predicting no change", "least_change_taken_as_resolved": "7%"}, "dielectric constant κ": {"bar": "missed, with an error in a change of 37% (45% among films), against a bar of 15% and 90% for predicting no change", "least_change_taken_as_resolved": "57%"}, "Tauc gap": {"bar": "missed, with an error in a change of 23%, against a bar of 9% and 39% for predicting no change", "least_change_taken_as_resolved": "26%"}, "mean bond length": {"bar": "missed, with an error in a change of 2.7% among films, against a bar of 2% and 22% for predicting no change", "least_change_taken_as_resolved": "4%"}, "mean coordination number": {"bar": "missed, with an error in a change of 13% (15% among films), against a bar of 10% and 69% for predicting no change", "least_change_taken_as_resolved": "17%"}}}, "atoms_in_the_cell": {"Hf": 33, "Mg": 8, "N": 24, "O": 38}, "density_g_per_cm3": 9.018, "youngs_modulus_gpa": 142.119, "mean_coordination": 5.756, "mean_bond_length_angstrom": 2.118, "formation_energy_ev_per_atom": -2.775, "static_dielectric_constant": 22.598, "refractive_index": 2.324, "tauc_gap_ev": 3.677, "bulk_modulus_gpa": 133.71, "shear_modulus_gpa": 53.717, "electronic_dielectric_constant": 5.119, "hse06_gap_between_levels_at_gamma_ev": 3.691, "failures": [], "structure_from_the_learned_potential": {"cubic_cell_side_angstrom": 10.923, "positions_angstrom": {"Hf": [[10.59, 9.366, 5.458], [4.759, 3.786, 6.138], [7.373, 2.277, 8.338], [6.018, 5.199, 2.853], [9.234, 4.906, 10.334], [7.912, 8.063, 5.546], [1.558, 4.69, 10.197], [10.599, 9.836, 0.676], [0.383, 7.201, 7.942], [2.688, 9.605, 9.849], [4.899, 9.98, 4.337], [2.405, 1.231, 5.296], [2.002, 1.398, 1.031], [10.644, 6.095, 4.828], [2.869, 6.873, 4.646], [7.892, 1.007, 5.477], [9.892, 1.926, 10.795], [10.249, 1.173, 3.11], [7.911, 4.329, 5.311], [4.115, 2.566, 9.321], [1.72, 3.664, 3.311], [1.765, 4.388, 6.577], [9.159, 4.14, 2.516], [7.571, 10.5, 2.693], [5.027, 0.07, 7.767], [3.736, 7.163, 1.538], [8.2, 9.849, 8.583], [0.597, 6.854, 1.669], [5.498, 8.141, 9.06], [6.086, 4.719, 10.684], [5.007, 2.14, 3.124], [5.304, 9.966, 0.735], [7.55, 6.17, 7.913]], "Mg": [[6.996, 2.08, 0.821], [10.486, 2.61, 5.66], [2.569, 9.164, 6.698], [3.823, 5.561, 8.366], [8.252, 7.881, 0.322], [2.482, 9.717, 2.459], [1.322, 1.685, 8.782], [9.726, 4.084, 7.83]], "N": [[0.891, 2.056, 4.181], [2.041, 7.696, 2.907], [1.726, 5.68, 8.415], [10.671, 4.563, 6.198], [7.926, 5.39, 3.468], [9.274, 9.05, 6.954], [8.553, 2.669, 6.658], [10.743, 3.405, 9.549], [7.761, 4.302, 8.978], [8.648, 3.317, 0.663], [1.746, 5.163, 4.662], [4.169, 8.326, 10.646], [3.456, 2.948, 4.79], [8.527, 6.177, 6.046], [6.277, 0.789, 4.299], [7.128, 0.246, 7.274], [0.939, 7.516, 5.991], [10.876, 5.231, 2.806], [5.976, 0.653, 1.769], [8.991, 2.698, 3.948], [9.288, 10.783, 4.425], [9.152, 0.396, 1.472], [3.378, 0.648, 8.944], [5.876, 3.563, 1.717]], "O": [[4.091, 4.502, 10.103], [6.531, 7.913, 7.047], [4.447, 9.026, 2.421], [5.628, 6.134, 8.992], [0.309, 2.534, 1.556], [4.323, 6.197, 3.401], [3.378, 3.596, 7.765], [5.985, 3.697, 4.422], [1.43, 8.835, 8.447], [6.439, 4.8, 6.687], [4.058, 9.113, 8.043], [5.433, 6.17, 1.097], [1.351, 10.42, 5.777], [0.899, 10.871, 2.175], [0.038, 5.897, 10.827], [8.563, 1.062, 9.461], [1.417, 8.77, 0.363], [4.077, 0.06, 6.049], [3.439, 0.329, 3.568], [6.011, 2.547, 10.07], [3.825, 8.544, 5.272], [1.276, 2.258, 6.864], [7.539, 7.956, 9.335], [3.747, 5.571, 6.324], [9.922, 8.115, 1.468], [3.264, 10.772, 0.681], [7.061, 9.125, 1.274], [5.4, 2.231, 7.548], [7.832, 5.95, 0.351], [9.682, 7.947, 4.361], [3.114, 2.679, 2.098], [9.53, 9.438, 10.008], [9.58, 6.166, 8.576], [2.281, 2.697, 10.345], [6.081, 10.122, 9.577], [6.775, 9.034, 4.122], [2.338, 5.819, 0.884], [0.649, 0.553, 10.411]]}}, "structure_relaxed_by_dft": {"cubic_cell_side_angstrom": 10.898, "positions_angstrom": {"Hf": [[10.599, 9.347, 5.401], [4.757, 3.756, 6.116], [7.324, 2.281, 8.315], [6.097, 5.303, 2.779], [9.248, 4.856, 10.355], [7.935, 8.039, 5.538], [1.595, 4.686, 10.14], [10.523, 9.795, 0.625], [0.338, 7.191, 7.888], [2.633, 9.589, 9.825], [4.864, 9.973, 4.316], [2.396, 1.229, 5.233], [2.005, 1.396, 1.005], [10.625, 6.078, 4.756], [2.883, 6.848, 4.622], [7.88, 0.989, 5.491], [9.89, 1.872, 10.702], [10.238, 1.208, 3.065], [7.86, 4.332, 5.317], [4.083, 2.532, 9.269], [1.689, 3.693, 3.187], [1.755, 4.36, 6.522], [9.056, 4.206, 2.466], [7.562, 10.497, 2.694], [5.022, 0.014, 7.739], [3.733, 7.155, 1.533], [8.132, 9.679, 8.521], [0.595, 6.857, 1.604], [5.464, 8.102, 9.133], [6.032, 4.649, 10.659], [5.023, 2.226, 3.123], [5.269, 9.989, 0.743], [7.513, 6.161, 7.969]], "Mg": [[7.038, 2.035, 0.78], [10.443, 2.634, 5.613], [2.568, 9.132, 6.676], [3.788, 5.543, 8.293], [8.083, 7.686, 0.581], [2.451, 9.698, 2.428], [1.328, 1.65, 8.725], [9.711, 4.093, 7.812]], "N": [[0.894, 2.114, 4.136], [2.034, 7.667, 2.89], [1.703, 5.664, 8.338], [10.628, 4.588, 6.16], [7.96, 5.488, 3.571], [9.335, 9.005, 6.923], [8.538, 2.68, 6.665], [10.719, 3.406, 9.508], [7.664, 4.347, 9.103], [8.706, 3.217, 0.666], [1.72, 5.158, 4.602], [4.115, 8.325, 10.662], [3.489, 2.929, 4.741], [8.438, 6.179, 6.115], [6.251, 0.842, 4.314], [7.122, 0.252, 7.291], [0.95, 7.509, 5.936], [10.844, 5.21, 2.739], [5.96, 0.679, 1.793], [8.957, 2.733, 3.922], [9.277, 10.777, 4.385], [9.124, 0.376, 1.443], [3.356, 0.613, 8.914], [5.95, 3.604, 1.705]], "O": [[4.04, 4.482, 10.065], [6.714, 8.168, 7.238], [4.424, 9.015, 2.421], [5.551, 6.126, 8.91], [0.37, 2.548, 1.532], [4.364, 6.207, 3.36], [3.354, 3.585, 7.722], [5.969, 3.812, 4.383], [1.418, 8.783, 8.419], [6.44, 4.699, 6.773], [4.043, 9.049, 8.055], [5.476, 6.219, 1.008], [1.356, 10.409, 5.765], [0.872, 10.847, 2.138], [0.077, 5.916, 10.735], [8.47, 1.115, 9.478], [1.391, 8.729, 0.389], [4.052, 0.04, 6.033], [3.385, 0.313, 3.55], [5.956, 2.519, 10.061], [3.842, 8.509, 5.272], [1.26, 2.255, 6.82], [7.511, 7.801, 9.545], [3.744, 5.536, 6.256], [9.852, 8.08, 1.42], [3.268, 10.748, 0.687], [6.997, 9.099, 1.349], [5.36, 2.179, 7.545], [7.951, 5.722, 0.752], [9.646, 7.92, 4.326], [3.152, 2.68, 2.051], [9.592, 9.5, 9.832], [9.549, 6.097, 8.563], [2.261, 2.672, 10.279], [6.069, 10.071, 9.588], [6.754, 9.053, 4.169], [2.345, 5.787, 0.891], [0.704, 0.511, 10.361]]}}, "run_times": ["melt and quench on the learned potential PET-MAD-S 1.6 (with VASP's single points, to correct its pressure), 6 runs (100 to 103 atoms): 3,962 to 7,340 s each on 4 vCPUs (Intel Xeon).", "r²SCAN+rVV10 relaxation in VASP, 6 runs (100 to 103 atoms): 285 to 1,049 s each on 16 vCPUs (AMD EPYC, Intel Xeon).", "r²SCAN response to a field in VASP, 4 runs (101 to 103 atoms): 1,075 to 1,801 s each on 16 vCPUs (AMD EPYC, Intel Xeon).", "r²SCAN+rVV10 force constants in VASP, 4 runs (101 to 103 atoms): 557 to 1,037 s each on 16 vCPUs (AMD EPYC).", "r²SCAN+rVV10 elastic constants in VASP, 6 runs (100 to 103 atoms): 835 to 1,516 s each on 16 vCPUs (AMD EPYC, Intel Xeon).", "HSE06 levels in VASP, 4 runs (101 to 103 atoms): 143 to 312 s each on 16 vCPUs (AMD EPYC, Intel Xeon).", "r²SCAN optical spectrum in VASP, 4 runs (101 to 103 atoms): 625 to 980 s each on 16 vCPUs (AMD EPYC)."]}